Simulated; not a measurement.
{"formula": "Sc4IrPd2Sn", "space_group": "R-3m", "property": "orbital make-up of the electronic states", "method": {"name": "r²SCAN, with Löwdin's projections of the states", "program": "our DFT code", "known_error": "In our tests on 61 crystals, our DFT code and VASP agreed within 0.05 eV on a centre and 1 point on a share nine times in ten, but another choice of orbitals often changes a share by 10 to 60% of itself, and typically moves a centre by 0.1 eV, or by 0.3 for an early metal's d and 0.7 for a metal's p."}, "notes": ["Our DFT code projects the states on free atoms' orbitals, made orthogonal by Löwdin's method, and our own script averages over energy, so counts and shares are approximate.", "A shell's centre is the mean energy of the middle 80% of its filled states, over all its element's atoms, and its marks are the means around their 10% and 90% points. Its count includes its share of the bonds, so a formally empty shell has one too.", "Energies are from the Fermi level, and states are counted down to −12 eV, or −17 for Sc 3d, Sn 5s and Sn 5p. A shell may have gaps between its marks, so its centre is a mean and needn't be a level. Weight in a distant band can pull a mark far out, and the centre too.", "Densities of states are of both spins, and are converged to about 5%, except beside narrow peaks and in dips. Those at the Fermi level are averaged over about 0.1 eV, so beside a steep edge they take in its tail.", "The rest of the states lies in shells that aren't named, such as most elements' outer s, or in no orbital, as between the atoms. Most metals' empty p shells aren't projected on, so their neighbours' counts and shares take in part of that weight.", "The d shell of Sc is wide enough to take in part of the neighbours' states, so its weight in the filled states and at the Fermi level can be too high.", "These states are calculated without spin–orbit coupling, which would split Ir 5d and Sn 5p."], "values": {"filled_shells": {"Sc 3d": {"electrons_per_atom": 1.8, "centre_eV": -2.5, "lower_mark_eV": -4.6, "upper_mark_eV": -0.4}, "Ir 5d": {"electrons_per_atom": 8.1, "centre_eV": -3.03, "lower_mark_eV": -4.1, "upper_mark_eV": -1.9}, "Pd 4d": {"electrons_per_atom": 9.3, "centre_eV": -3.49, "lower_mark_eV": -4.3, "upper_mark_eV": -2.1}, "Sn 5s": {"electrons_per_atom": 1.4, "centre_eV": -8.02, "lower_mark_eV": -9.0, "upper_mark_eV": -3.1}, "Sn 5p": {"electrons_per_atom": 3.3, "centre_eV": -2.96, "lower_mark_eV": -4.9, "upper_mark_eV": -0.9}}, "states_at_the_fermi_level_per_eV_per_atom": 0.52, "mean_states_per_eV_per_atom_in_ranges_from_the_fermi_level": {"−1.5 to 0 eV": 0.5, "−0.3 to 0 eV": 0.41, "0 to 0.3 eV": 0.67, "0 to 1.5 eV": 0.87}, "shares_at_the_fermi_level_percent": {"Sc 3d": 58, "Pd 4d": 10, "Ir 5d": 5, "Sn 5p": 4, "Sn 5s": 1, "the rest": 22}, "states_at_the_fermi_level_per_eV_per_atom_of_its_element": {"Sc 3d": 0.6, "Ir 5d": 0.2, "Pd 4d": 0.21, "Sn 5s": 0.029, "Sn 5p": 0.18}}, "structure": {"cell": {"a": 4.718, "c": 23.248}, "sites": [["Sc", "6c", 0, 0, 0.1154], ["Sc", "6c", 0, 0, 0.3678], ["Ir", "3a", 0, 0, 0], ["Pd", "6c", 0, 0, 0.2433], ["Sn", "3b", 0, 0, 0.5]], "relaxed_in": "r²SCAN", "starting_structure": "a calculated one from the Alexandria database"}, "ground_state": {"method": "r²SCAN", "program": "our DFT code", "energy_above_hull_meV_per_atom": 34, "magnetic_order": "none"}, "notes_on_the_results": {"notes": ["Within 1.5 eV of the Fermi level the density of states, per eV and atom and averaged over about 0.1 eV, is highest (1.90) at the upper end of that range. Within 1.5 eV of the Fermi level it is lowest (0.21) at −0.35 eV."]}, "run_times": {"this_property": ["Our DFT code, r²SCAN single point with density of states (8 atoms, 9×9×9 k-mesh, 16×16×16 k-mesh for the density of states): 25 s on 16 vCPUs (AMD EPYC)."]}}